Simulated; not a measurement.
{"formula": "SrMoCoP2", "space_group": "I-4m2", "property": "Bader charges", "method": {"name": "r²SCAN, with Bader's analysis of the density", "program": "our DFT code", "known_error": "In our tests on over 100 crystals, our DFT code's and VASP's mean charges of an element differed by 0.01 e in the median, and by about 0.3 e at most, in perchlorates, where our DFT code's match a calculation with all the electrons."}, "notes": ["A Bader charge is not an oxidation state: in a salt it's usually smaller, and in an alloy it also counts how the atoms share the space.", "Our own script averages the atoms' charges, and gives any maximum of the density on a bond between two like atoms of a non-metal or metalloid to those atoms.", "Electrons between the atoms, as in an electride, count as an atom's unless the density has a maximum there.", "The remaining notes are on the crystal's structure and ground state.", "r²SCAN puts the magnetic metals Cr, Fe and Co too low in energy beside many of their compounds, so one that has been made can seem unstable, most of all where that element is among its competing phases.", "r²SCAN can give a metal moments that are too large, or that the real one lacks, and can choose the wrong order."], "structure": {"cell": {"a": 3.89, "c": 12.224}, "sites": [["Sr", "2a", 0, 0, 0], ["Mo", "2c", 0, 0.5, 0.25], ["Co", "2d", 0, 0.5, 0.75], ["P", "4e", 0, 0, 0.3559]], "relaxed_in": "r²SCAN", "starting_structure": "a calculated one from the Alexandria database"}, "values": {"mean_charges_e": {"Sr": 1.44, "Mo": 0.71, "Co": 0.13, "P": -1.14}, "mean_basin_volumes_Å3": {"Sr": 18.8, "Mo": 15.5, "Co": 12.8, "P": 22.7}}, "ground_state": {"method": "r²SCAN", "program": "our DFT code", "energy_above_hull_meV_per_atom": 78, "magnetic_order": "antiferromagnetic"}, "run_times": {"this_property": ["Our DFT code, r²SCAN single point with Bader charges (10 atoms, 512 k-points, spin-polarised): 3.0 min on 16 vCPUs (Intel Xeon)."]}}